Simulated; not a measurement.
{"formula": "Ba2SrRe2N6", "space_group": "C2/m", "property": "refractive index and optical absorption", "method": {"name": "r²SCAN by independent particles, moved to HSE06's gap, without excitons, local fields, phonons or spin–orbit coupling", "program": "dft", "known_error": "In our tests on 54 crystals with direct gaps over 1.2 eV, it missed the refractive index measured below the gap by 3% on average, while Abbe numbers were about a quarter too high, and absorption near the edge was often only half the measured."}, "notes": ["If p, d or f levels of Re form a band edge, spin–orbit coupling mixes them, which can brighten a weak or forbidden transition, though not one that parity forbids, and can shrink the spread between polarisations.", "The onsets share the error of HSE06's gap. In our tests on 150 semiconductors to which it gave 1 to 4 eV, HSE06 missed the measured gap by 0.3 eV on average, and was up to about 1 eV too narrow in ionic ones.", "Coordinates of k are in the reciprocal axes of the conventional cell.", "The remaining notes are on the crystal's structure and ground state.", "The gap in r²SCAN is typically 20 to 30% too narrow, by our tests."], "values": {"refractive_index_at_long_wavelengths": 2.28, "electronic_permittivity": 5.19, "refractive_index_at_589_nm": 2.39, "refractive_index_at_589_nm_by_polarisation": {"at 10° from c": 2.19, "along b": 2.48, "at 22° from a": 2.49}, "birefringence_at_long_wavelengths": 0.275, "birefringence_at_589_nm": 0.301, "abbe_number": 14, "onset_of_direct_absorption_at_1_per_μm_eV": 3.1, "onset_above_band_gap_eV": 0.27, "onset_of_direct_absorption_at_10_per_μm_eV": 3.74, "direct_absorption_at_589_nm_per_μm": 0, "efficiency_of_an_ideal_solar_cell_0.5_μm_thick_by_direct_absorption_percent": 3.1}, "structure": {"cell": {"a": 10.943, "b": 6.276, "c": 7.351, "beta": 122.05}, "sites": [["Ba", "4i", 0.2104, 0, 0.691], ["Sr", "2a", 0, 0, 0], ["Re", "4i", 0.4705, 0, 0.3008], ["N", "4i", 0.28, 0, 0.1308], ["N", "8j", 0.0607, 0.2659, 0.299]], "relaxed_in": "r²SCAN", "starting_structure": "a calculated one from the Alexandria database"}, "ground_state": {"method": "r²SCAN", "program": "dft", "energy_above_hull_meV_per_atom": 0, "magnetic_order": "none"}, "notes_on_the_results": {"notes": ["Every transition is moved up by 0.87 eV, which makes the least direct gap 3.08 eV, as in HSE06. The band gap in HSE06 is 2.84 eV, and without phonons nothing is absorbed between the two.", "The transition across r²SCAN's least direct gap, at a point near k = (0, 0.69, 0), is weak: its Kane energy 2|p|²/m is 0.14 eV, as a mean over polarisations. The first transition at that point whose mean Kane energy is 1 eV or more lies 2.57 eV higher.", "Some polarisation reaches 1 per μm at 3.08 eV, and at 3.17 eV all of them do, a spread of 0.09 eV. The first polarisation lies at 24° from a and the last at 44° from c, 79° apart.", "Up to 10 eV, the mean ε₂, smoothed by 0.1 eV, has peaks of 4.7 at 4.8 eV, 8.7 at 6.1 eV, 7.5 at 6.7 eV and 6.1 at 8.4 eV.", "Sunlight (AM1.5G) offers 2.8 mA/cm² above the band gap of 2.84 eV, of which a film 500 nm thick on a mirror, with no reflection at its front, absorbs 1.3 by direct transitions. With only the radiative loss of a perfect absorber with that gap, a film's efficiency would be 3.1%."]}, "run_times": {"this_property": ["HSE06 single point with band energies (11 atoms, 45 k-points, bands at 8 k-points): 9 s on 16 vCPUs (AMD EPYC).", "r²SCAN single point with independent-particle optics (11 atoms, 100 k-points, 112 bands, k·p interpolation between the k-points): 63 s on 4 vCPUs (Intel Xeon).", "r²SCAN single point with independent-particle optics (11 atoms, 100 k-points, 1 k-point for the optics, 43 empty bands): 24 s on 4 vCPUs (Intel Xeon).", "Together these used 8.2 vCPU-minutes."]}}